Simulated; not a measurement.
{"formula": "AgSiP", "space_group": "R3m", "property": "lattice thermal conductivity", "of": {"temperature_K": 600}, "method": {"name": "the phonons' Boltzmann equation with three-phonon, four-phonon and isotope scattering, and wave-like tunnelling between branches, on forces from r²SCAN", "program": "The DFT code, phono3py 4.13 and FourPhonon 1.3, with our own scripts for the force constants", "known_error": "In our tests near 300 K, some in PBEsol, crystals that were too anharmonic for this method or had imaginary modes came out at 0.3 to 4 times the measured value."}, "notes": ["The crystal is taken as perfectly ordered, and any mixing of its elements on one kind of site, as in a solid solution, would usually lower the conductivity, and greatly if their masses differ widely.", "Wavevectors q are in the reciprocal axes of the conventional cell."], "caution": "Some of these results are doubtful; see the notes after them.", "values": {"conductivity_W_per_m_K": null}, "structure": {"cell": {"a": 3.481, "c": 17.728}, "sites": [["Ag", "3a", 0, 0, 0], ["Si", "3a", 0, 0, 0.1365], ["P", "3a", 0, 0, 0.8626]], "relaxed_in": "r²SCAN", "starting_structure": "a guess, made by putting other elements into another crystal's structure, and relaxing or resizing it with learned potentials"}, "ground_state": {"method": "r²SCAN", "program": "dft", "energy_above_hull_meV_per_atom": 57, "magnetic_order": "none"}, "notes_on_the_results": {"notes": ["The conductivity isn't settled, since at 600 K the calculated widths of its phonons are on average 20.2% of their frequencies, counting none as over 100%, and we trust this perturbation theory only up to 8%. Without four-phonon scattering, whose calculated rates are unsure once they are so high, the mean width would be 1.6%. The fitted force constants give no imaginary phonon.", "The solution itself came to 4.45 W/(m K), as a mean over directions. That and the figures below may be far off, and count as no values. In our tests, crystals that were too anharmonic mostly came out at 0.4 to 0.9 times their measured conductivities, but CuI at 4 times. The force constants were fitted to the forces in 128 randomly displaced supercells, with Born charges found by perturbation theory with r²SCAN.", "By direction, the solution came to 5.08 W/(m K) in the plane of a and b, and 3.21 along c.", "The heat capacity is 1.92 MJ/(m³ K). In displacements as large as classical thermal motion's, the cubic forces are 23% of the harmonic ones. The strongest bonds set that figure, which says little of a loosely held atom. Over all the modes, most of which carry little heat, the phonons' widths are on average 20.2% of their frequencies, and would be 1.6% without four-phonon scattering. Four-phonon collisions make 37% of the scattering of those that carry the heat.", "Half of the heat is carried by phonons below 139 cm⁻¹, and nine tenths below 203, in a spectrum that reaches 528 and whose widest gap runs from 291 to 438. Half is carried by free paths of over 10 nm, in modes that hold 5.6% of the heat capacity. Half is carried by phonons that are faster than 4.0 km/s, and half by those that live longer than 2.7 ps. These medians follow whichever modes still carry the heat, so more scattering can raise them.", "By frequency, in steps of 25 cm⁻¹ from zero, the shares of the heat are 4, 3, 5, 13, 19, 14, 21, 10, 6 and 2%, with 3% above 250. By branch, counted from the lowest at each wavevector, the first 6 carry 4, 2, 23, 48, 21 and 0%, and the other 3 together 2%.", "These are the 8 modes with the largest shares of the heat on this mesh of 6,615 wavevectors, each with its number of equivalent wavevectors, its frequency, speed and lifetime, and their joint share: branch 1 at q = (1/21, 0, 0), ×6, 8 cm⁻¹, 1.6 km/s, 170 ps, 1.1%; branch 1 at q = (0, 0, 1/5), ×2, 6 cm⁻¹, 1.6 km/s, 390 ps, 0.6%; branch 2 at q = (0, 0, 1/5), ×2, 6 cm⁻¹, 1.6 km/s, 390 ps, 0.6%; branch 3 at q = (0, 0, 1/5), ×2, 28 cm⁻¹, 7.5 km/s, 15 ps, 0.5%; branch 5 at q = (1/21, 1/21, 2/5), ×12, 109 cm⁻¹, 5.5 km/s, 5.3 ps, 0.5%; branch 5 at q = (1/21, 1/21, 1/5), ×12, 111 cm⁻¹, 5.3 km/s, 5.5 ps, 0.5%; branch 5 at q = (1/21, 1/21, 3/5), ×12, 106 cm⁻¹, 5.6 km/s, 4.5 ps, 0.4%; branch 5 at q = (1/21, 2/21, 1/5), ×12, 140 cm⁻¹, 6.2 km/s, 3.4 ps, 0.4%. The modes nearest Γ also stand for the longer waves that the mesh misses, so their shares, and those of the lowest frequencies, depend on the mesh. The four-phonon rates are sampled at random, so the lifetime and share of a mode that is scattered mostly that way can be far off.", "It would be 186% higher without four-phonon scattering, the same with one isotope of each element, and 7% higher by relaxation times. The rise without four-phonon scattering is more than those collisions' share suggests, partly since it rests on modes with little other scattering, which are sampled coarsely. Tunnelling between modes gives 3% of it, or 0.12 W/(m K), which is left out of the shares of the heat above. In grains of 100 nm, whose walls scatter every phonon, it is 3.94 W/(m K), or 89% as much. Of the heat in those grains, tunnelling aside, half is carried below 141 cm⁻¹ and nine tenths below 205, and the lowest three branches carry 28%. With tunnelling, the conductivity within such a grain is 4.54 W/(m K) along a, 4.54 along b and 2.75 along c.", "By the fitted force constants, the lowest optical mode at Γ is 85 cm⁻¹, moving the atoms mostly perpendicular to c, with 35% of its kinetic energy on Ag, 34% on P and 31% on Si; and the lowest mode of the waves that double the cell, at q = (1/2, 0, 1/2), is 20 cm⁻¹, moving the atoms mostly perpendicular to c, with 97% of its kinetic energy on Ag. Under 40 cm⁻¹ the fit can be off by tens of cm⁻¹, and can hide a weak instability. A mode can be low because its atoms are heavy, so these shares needn't show which atom is held most loosely.", "At 600 K its phonons are strongly damped. Heat then also shifts their frequencies, which is left out, and can change the value by a third or more.", "A separate calculation of its harmonic spectrum, by frozen waves, found no imaginary mode at its own wavevectors.", "The remaining notes are on the crystal's structure and ground state.", "At its size, the gap in r²SCAN is typically 20 to 40% too narrow, by our tests, and can be under half the real one."]}, "run_times": {"this_property": ["Drawing of randomly displaced supercells: 1 s on 4 vCPUs (AMD EPYC).", "r²SCAN single point, 10 runs: from 8 s (27 atoms, 20 k-points) to 17 s (30 atoms, 32 k-points) on 16 vCPUs, summing to 2.0 min.", "r²SCAN single point, 122 runs: from 7 s (18 atoms, 18 k-points) to 28 s (30 atoms, 15 k-points) on 4 vCPUs (AMD EPYC), summing to 29 min.", "r²SCAN DFPT permittivity and Born charges with their ground state (3 atoms, 392 k-points, 2,646-point k-mesh for the density and further k-points of its own for the field's response): 76 s on 4 vCPUs (AMD EPYC).", "phono3py and FourPhonon, phonon Boltzmann transport with three-phonon scattering and randomly sampled four-phonon processes, after a fit of force constants to given forces (3 atoms, 6,615 three-phonon q-points): 5.0 min on 16 vCPUs (AMD EPYC).", "Together these used 3.9 vCPU-hours."]}}